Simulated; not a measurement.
{"formula": "BaPdAgGe2", "space_group": "I-4m2", "property": "relaxed structure and formation energy", "method": {"name": "r²SCAN", "program": "dft", "known_error": "On alloys and other crystals with few anions or none in our tests, it missed measured formation enthalpies by 0.05 eV per atom and volumes by 1.5% on average. Its competing phases and elements may have used any of our builds. Put on one zero, their energies agreed within 0.13 meV per atom in nine of ten, but about one magnetic run in fifty ended in another state."}, "notes": ["A learned potential took the relaxation's first steps, and DFT finished it. No distortion of lower symmetry was looked for, except any that an order of spins or orbitals brings, so the crystal may be unstable against one.", "The hull is built from a list of measured and predicted phases of these elements, in the same method. Most of those were relaxed by a learned potential and then loosely by DFT, which in a few left the potential's cell as it was.", "In our tests the cohesive energies of 22 transition metals missed by 0.4 eV per atom on average, and a compound carries its elements' errors in proportion.", "The states at the Fermi level are averaged over about 0.1 eV.", "The formation energy is relative to bcc Ba, fcc Pd (ferromagnetic in r²SCAN, unlike the real metal; the moments lower that metal by about 10 meV per Pd atom), fcc Ag and diamond Ge.", "Our list of phases has no other structure of this formula, so none was compared."], "structure": {"cell": {"a": 4.613, "c": 10.342}, "sites": [["Ba", "2a", 0, 0, 0], ["Pd", "2c", 0, 0.5, 0.25], ["Ag", "2d", 0, 0.5, 0.75], ["Ge", "4e", 0, 0, 0.3742]], "relaxed_in": "r²SCAN", "before_relaxation": {"source": "a calculated one from the Alexandria database", "space_group": "I-4m2", "cell": {"a": 4.637, "c": 10.497}, "sites": [["Ba", "2a", 0, 0, 0], ["Pd", "2c", 0, 0.5, 0.25], ["Ag", "2d", 0, 0.5, 0.75], ["Ge", "4e", 0, 0, 0.3736]]}}, "values": {"formation_energy_eV_per_atom": -0.486, "energy_above_hull_meV_per_atom": 67, "cohesive_energy_eV_per_atom": 3.84, "band_gap_eV": 0.0, "states_at_fermi_level_per_eV_per_atom": 0.47, "unenhanced_sommerfeld_coefficient_mJ_per_K2_per_mol_of_atoms": 1.11, "density_g_per_cm3": 7.5, "volume_Å3_per_atom": 22.01, "magnetic_order": "none", "dimensions_of_bonding": 3, "is_polar": false, "nearest_neighbours_Å": {"Ge–Ge": 2.6, "Ag–Ge": 2.64, "Pd–Ge": 2.64, "Ba–Pd": 3.47}, "neighbours": {"Ba": "4 Pd at 3.47 Å, 4 Ag at 3.47 Å and 8 Ge at 3.51 Å [2 more Ge at 3.87 Å]", "Pd": "4 Ge at 2.64 Å, 4 Ag at 3.26 Å and 4 Ba at 3.47 Å", "Ag": "4 Ge at 2.64 Å, 4 Pd at 3.26 Å and 4 Ba at 3.47 Å", "Ge": "1 Ge at 2.60 Å, 2 Pd at 2.64 Å, 2 Ag at 2.64 Å and 4 Ba at 3.51 Å [1 more Ba at 3.87 Å]"}, "lowest_mixture_of_other_formulas": [{"formula": "BaPd2Ge2", "space_group": "Cmcm", "share_of_atoms": 0.4, "formation_energy_eV_per_atom": -0.717, "structure_is_from": "Alexandria"}, {"formula": "Ba2AgGe3", "space_group": "Fddd", "share_of_atoms": 0.24, "formation_energy_eV_per_atom": -0.621, "structure_is_by_analogy": true}, {"formula": "BaPdGe3", "space_group": "I4mm", "share_of_atoms": 0.2, "formation_energy_eV_per_atom": -0.585, "structure_is_from": "the Materials Project"}, {"formula": "Ag", "share_of_atoms": 0.16}], "energy_above_that_mixture_meV_per_atom": 67}, "notes_on_the_results": {"notes": ["No lower state came from starting with parallel or opposed spins."]}, "run_times": {"relaxation_and_ground_state": ["The learned potential PET-MAD, first guess at the structure, which DFT may not use (5 atoms): 11 s on 4 vCPUs (AMD EPYC).", "r²SCAN single point, 8 runs: from 8 s (5 atoms, 288 k-points, light settings) to 36 s (10 atoms, 144 k-points, spin-polarised, light settings) on 4 vCPUs (AMD EPYC), summing to 2.3 min.", "r²SCAN single point (10 atoms, 144 k-points, spin-polarised, light settings): 12 s on 16 vCPUs (AMD EPYC).", "r²SCAN relaxation (5 atoms, 400 k-points, 5 steps): 21 s on 4 vCPUs (AMD EPYC).", "r²SCAN relaxation (5 atoms, 864 k-points, 5 steps): 8 s on 16 vCPUs (AMD EPYC).", "r²SCAN single point with band energies (5 atoms, 400 k-points, bands at 199 k-points): 27 s on 4 vCPUs (AMD EPYC).", "Together these used 18 vCPU-minutes."]}}